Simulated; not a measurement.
{"formula": "PrBS3", "space_group": "Pna2_1", "property": "effective masses", "method": {"name": "r²SCAN without spin–orbit coupling or phonons, as the bare bands' conductivity masses, averaged over each edge's carriers at 300 K", "program": "Our DFT code and BoltzTraP2 26.3.1", "known_error": "We have no test with 4f electrons in the core, and in our tests against HSE06 with spin–orbit coupling, r²SCAN's mean masses were 8% off for the electrons of 12 semiconductors and 13% off for the holes of nine, which were mostly too light."}, "notes": ["A carrier's mass is the harmonic mean over directions.", "The distance to the next band is the least at one k-point, among the states within 0.1 eV of the edge.", "Real 4f levels, which are left out, can lie within the gap, and then take the place of a band edge.", "Spin–orbit coupling splits a degenerate valence top, and can make the holes' density-of-states mass lighter.", "Coordinates of k are in the reciprocal axes of the conventional cell.", "The remaining notes are on the crystal's structure and ground state.", "Pr is calculated as trivalent, with its 4f electrons held in the core, so their moment and levels are left out. Its PAW file is pslibrary's, regenerated with an added f projector that was set by agreement with VASP.", "The gap in r²SCAN is usually too narrow, but the 4f levels that are left out, above all Pr's and Tb's, can really lie inside a wide gap, and make the real one narrower still."], "caution": "Some of these results are doubtful; see the notes after them.", "structure": {"cell": {"a": 7.676, "b": 6.034, "c": 8.99}, "sites": [["Pr", "4a", 0.1144, 0.0713, 0], ["B", "4a", 0.146, 0.5963, 0.1715], ["S", "4a", -0.0017, 0.4039, 0.5133], ["S", "4a", 0.1725, 0.8348, 0.2937], ["S", "4a", 0.2041, 0.8665, 0.7022]], "relaxed_in": "r²SCAN", "starting_structure": "a measured one from the Crystallography Open Database"}, "values": {"electron_mass_mₑ": 2.8, "electron_masses_by_direction_mₑ": {"along c": 2.2, "along a": 2.6, "along b": 4.0}, "electron_density_of_states_mass_mₑ": 7.4, "effective_density_of_conduction_states_at_300_K_per_cm3": 5.1e+20, "conduction_bottom_at": "near k = (0.25, 0.2, 0)", "distance_to_the_next_conduction_band_eV": 0.0, "hole_mass_mₑ": 2.7, "hole_masses_by_direction_mₑ": {"along c": 1.5, "along a": 4.0, "along b": 4.6}, "hole_density_of_states_mass_mₑ": 5.3, "effective_density_of_valence_states_at_300_K_per_cm3": 3.1e+20, "valence_top_at": "zone-boundary point k = (0, 0.5, 0.5)", "distance_to_the_next_valence_band_eV": 0.0}, "ground_state": {"method": "r²SCAN", "program": "our DFT code", "energy_above_hull_meV_per_atom": 0, "magnetic_order_without_4f_moments": "none"}, "notes_on_the_results": {"notes": ["Two bands meet at the valence top.", "A check of the slopes at some points suggests that the interpolation makes the holes about 7% too light."]}, "run_times": {"this_property": ["Our DFT code, r²SCAN single point with band energies, 6 runs (20 atoms, 24 k-points): from 11 s (bands at 30 k-points) to 33 s (bands at 320 k-points) on 16 vCPUs (AMD EPYC), summing to 2.7 min.", "Our DFT code, r²SCAN single point with band energies (20 atoms, 24 k-points, bands at 2 k-points): 12 s on 4 vCPUs (AMD EPYC).", "BoltzTraP2, band interpolation and Boltzmann transport (20 atoms, 8 bands, 680 irreducible k-points): 13 s on 4 vCPUs (AMD EPYC).", "Together these used 45 vCPU-minutes."]}}